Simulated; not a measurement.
{"formula": "AgSiTeO6", "space_group": "C2/c", "property": "surface energy and band edges", "of": {"face": "(1 1 0)", "termination": "Si, with 2 O (out of TeO2) at 0.13 Å, O at 1.14 Å, O at 1.26 Å, Te (out of TeO2) at 1.43 Å and Ag2O4 at 2.98 Å beneath it as cut"}, "method": {"name": "r²SCAN on a slab, with HSE06 for the band edges that are marked so", "program": "dft", "known_error": "Magnets with a gap are untested, and on ten faces of other crystals ionisation energies were on average 0.8 eV too low in r²SCAN and 0.4 eV off in HSE06, and up to 1.7 and 1.1 too low."}, "notes": ["The slab was started in the crystal's magnetic order, and no other was tried at the face.", "The band edges are the crystal's own, and leave out the face's states in the gap.", "The moments are sizes, for each element's outermost atoms, however deep those lie. Each is within a sphere whose radius is about 0.4 of its atom's shortest bond, so a change in that bond at the face changes the value by that alone.", "The cut isn't flat, but goes round some atoms.", "The cut breaks 8.4 Ag–O (2.18 to 2.24 Å) and 8.4 Si–O (1.76 to 1.81 Å) bonds per nm², for the two new faces together.", "The slab's atoms weren't shaken in DFT, so any distortion that orders the orbitals at the face may have been missed. In our tests with a U on six faces whose ions have a choice of orbitals, shaking lowered two surface energies, by 12 and 23%.", "The slab is bare and stoichiometric. A learned potential (PET-OMat) chose its cut and starting positions, from which r²SCAN relaxed it, with its middle held. A reconstruction may have been missed.", "The values leave out spin–orbit coupling.", "The remaining notes are on the crystal's structure and ground state.", "r²SCAN can choose the wrong magnetic order, or give one to a crystal that really has none."], "caution": "Some of these results are doubtful; see the notes after them.", "structure": {"cell": {"a": 4.928, "b": 8.588, "c": 9.678, "beta": 93.06}, "sites": [["Ag", "4a", 0, 0, 0], ["Si", "4e", 0, 0.3031, 0.25], ["Te", "4e", 0, 0.6387, 0.25], ["O", "8f", 0.1368, 0.4622, 0.3555], ["O", "8f", 0.1818, 0.1618, 0.3582], ["O", "8f", 0.216, 0.213, 0.8521]], "relaxed_in": "r²SCAN", "starting_structure": "a calculated one from the Alexandria database", "slab": {"atoms": 180, "thickness_A": 21.3, "surface_cell": {"a": 9.68, "b": 9.9, "gamma": 91.5}}}, "values": {"surface_energy_J_per_m2": 1.2, "ionisation_energy_eV": 6.32, "electron_affinity_eV": 5.58, "ionisation_energy_hse06_eV": 7.22, "electron_affinity_hse06_eV": 5.1, "gap_at_face_eV": 0.32, "empty_surface_states_below_conduction_bottom_eV": 0.41, "tensile_surface_stress_averaged_over_directions_N_per_m": -0.4, "outer_atoms_move_out_from_slab_middle_A": {"Si": -0.59}, "moment_within_spheres_of_topmost_atoms_μB": {"Ag": 0.39}, "their_moment_within_spheres_in_the_crystal_μB": {"Ag": 0.49}}, "ground_state": {"method": "r²SCAN", "program": "dft", "energy_above_hull_meV_per_atom": 69, "magnetic_order": "antiferromagnetic", "kind_of_order_is_decided_in_this_method": false}, "notes_on_the_results": {"notes": ["The surface stress isn't converged with thickness: a thinner slab gives -0.7 N/m.", "The remaining notes are on the crystal's structure and ground state.", "The crystal's relaxation began in space group P-31c with 18 atoms in the primitive cell, and didn't keep that symmetry.", "The magnetic order is undecided, since the states that were compared may fill their orbitals differently.", "Against the structure on which the magnetic orders were first compared, the lowest one's relaxation strains the crystal by up to 3.0% and shifts atoms by up to 0.28 Å.", "Without a U, the gap in r²SCAN of a compound with moments on an open d shell can be several times too narrow."]}, "run_times": {"this_property": ["The learned potential PET-OMat, first guess at the structure, which DFT may not use (36 atoms): 13 s on 4 vCPUs (AMD EPYC).", "The learned potential PET-OMat, screening and relaxations of candidate slabs, 5 runs: from 9 s (at most 96 atoms) to 16 min (at most 200 atoms, 12 faces) on 16 vCPUs, summing to 25 min.", "r²SCAN relaxation in a fixed cell, 6 runs (spin-polarised, cell with vacuum): from 2.4 min (108 atoms, 9 k-points, 9 steps) to 16 min (180 atoms, 9 k-points, 9 steps) on 16 vCPUs, summing to 40 min.", "r²SCAN single point, 12 runs (spin-polarised): from 21 s (36 atoms, 72 k-points) to 7.3 min (180 atoms, 9 k-points, cell with vacuum) on 16 vCPUs, summing to 30 min.", "r²SCAN single point with band energies, 5 runs (spin-polarised): from 12 s (36 atoms, 20 k-points, bands at 1 k-point) to 16 min (108 atoms, 24 k-points, bands at 29 k-points, cell with vacuum) on 16 vCPUs, summing to 25 min.", "HSE06 single point with band energies (36 atoms, 20 k-points, bands at 5 k-points, spin-polarised): 2.6 min on 16 vCPUs (Intel Xeon).", "HSE06 single point, 3 runs (spin-polarised, cell with vacuum): from 6.2 min (72 atoms, 8 k-points) to 19 min (108 atoms, 4 k-points) on 16 vCPUs, summing to 34 min.", "Together these used 42 vCPU-hours.", "These runs were for 3 cuts of its faces together."]}}